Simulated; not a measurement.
{"series": "A molecule breaks one of a surface atom's bonds (the etchant: HF; the proton's relay: none; the surface: Si₀.₅Ge₀.₅(100)-(2×1), with one H on each dimer atom; the site: 3; the bond: to *Si (a back bond); the atom's bonds to the solid: 3)", "what_changes": "the atom's end groups", "about": "These values are gathered from the members' own records, and the series may have further members that aren't given here. A pair of members is compared in the methods that have both. The methods disagree on it if two put it in opposite orders, each by more than any stated margin, and it's otherwise too close to tell if one is within that margin. Signs are counted likewise. A percentage is null where the mean size is within the margin. Agreement between methods doesn't show that they're right.", "quantities": [{"quantity": "the barrier from the lowest earlier minimum on the surface to the saddle, in eV", "methods_and_checks": [{"for": ["F"], "about": "Plane-wave PAW DFT on slabs in the DFT code, with no zero-point terms. A learned potential proposed the structures, r²SCAN+rVV10 converged them, and any other method is a single point on those. Where 17 saddles from the same search were set against experiments, mostly for small molecules on silicon and metals, r²SCAN+rVV10's energy from the gas was off by 0.38 eV on average (70% of their mean size), and too low in 16. Against seven measured activation energies of eliminations from silanes, halodisilanes and germanes in the gas, r²SCAN+rVV10 with zero-point terms was off by 0.18 eV on average (8%), and missed our mark on the changes between like reactions (0.28 eV off, or about 100% of their mean size). On those molecules ωB97M-V (7%) and CCSD(T) (5%) met our marks. The highest step of one atom's removal didn't predict the measured activation energies of eight whole etches of Si and SiO₂, and missed our mark. Three of those, all by halogens or their atoms, had a stage for which no path to a stable product was found, and the other five were off by 0.8 eV on average (about 80%). RPBE has no dispersion term, so can put a state that dispersion binds, as it does a large adsorbed molecule, far too high. The methods' agreement is therefore also counted without it."}, {"for": ["H"], "about": "Plane-wave PAW DFT on slabs in the DFT code, with no zero-point terms. A learned potential proposed the structures, r²SCAN+rVV10 converged them, and any other method is a single point on those. Where 17 saddles from the same search were set against experiments, mostly for small molecules on silicon and metals, r²SCAN+rVV10's energy from the gas was off by 0.38 eV on average (70% of their mean size), and too low in 16. Against seven measured activation energies of eliminations from silanes, halodisilanes and germanes in the gas, r²SCAN+rVV10 with zero-point terms was off by 0.18 eV on average (8%), and missed our mark on the changes between like reactions (0.28 eV off, or about 100% of their mean size). On those molecules ωB97M-V (7%) and CCSD(T) (5%) met our marks. The highest step of one atom's removal didn't predict the measured activation energies of eight whole etches of Si and SiO₂, and missed our mark. Three of those, all by halogens or their atoms, had a stage for which no path to a stable product was found, and the other five were off by 0.8 eV on average (about 80%). RPBE has no dispersion term, so can put a state that dispersion binds, as it does a large adsorbed molecule, far too high. The methods' agreement is therefore also counted without it. A value “on a cluster” is a hybrid's on the slab, corrected to the named method on a cluster that is cut from it, and so isn't independent of that hybrid's."}], "members": [{"member": "F", "note": "Its own record lists a doubt.", "r²SCAN+rVV10": 1.82, "HSE06-D3(BJ)": 1.98, "rev-vdW-DF2": 1.75, "RPBE": 1.78, "ωB97M-V": 2.07}, {"member": "H", "note": "Its own record lists a doubt.", "r²SCAN+rVV10": 1.84, "CCSD(T) on a cluster": 2.23, "HSE06-D3(BJ)": 1.97, "rev-vdW-DF2": 1.71, "RPBE": 1.77, "ωB97M-V": 2.08}], "agreement": {"margin": 0.03, "all methods but RPBE and CCSD(T) on a cluster": {"on_each_member's_sign": {"agree": 2, "disagree": 0}, "on_each_pair's_order": {"agree": 0, "disagree": 0, "too_close_to_tell": 1}}, "all methods": {"on_each_member's_sign": {"agree": 2, "disagree": 0}, "on_each_pair's_order": {"agree": 0, "disagree": 0, "too_close_to_tell": 1}}, "HSE06-D3(BJ) against r²SCAN+rVV10": {"on_each_member's_sign": {"agree": 2, "disagree": 0}, "on_each_pair's_order": {"agree": 0, "disagree": 0, "too_close_to_tell": 1}, "mean_difference": 0.145, "mean_absolute_difference_as_percent_of_the_mean_size": 7.9, "mean_absolute_difference_in_changes_between_members_as_percent_of_their_mean_size": null}, "rev-vdW-DF2 against r²SCAN+rVV10": {"on_each_member's_sign": {"agree": 2, "disagree": 0}, "on_each_pair's_order": {"agree": 0, "disagree": 0, "too_close_to_tell": 1}, "mean_difference": -0.1, "mean_absolute_difference_as_percent_of_the_mean_size": 5.5, "mean_absolute_difference_in_changes_between_members_as_percent_of_their_mean_size": null}, "ωB97M-V against r²SCAN+rVV10": {"on_each_member's_sign": {"agree": 2, "disagree": 0}, "on_each_pair's_order": {"agree": 0, "disagree": 0, "too_close_to_tell": 1}, "mean_difference": 0.245, "mean_absolute_difference_as_percent_of_the_mean_size": 13.4, "mean_absolute_difference_in_changes_between_members_as_percent_of_their_mean_size": null}, "RPBE against r²SCAN+rVV10": {"on_each_member's_sign": {"agree": 2, "disagree": 0}, "on_each_pair's_order": {"agree": 0, "disagree": 0, "too_close_to_tell": 1}, "mean_difference": -0.055, "mean_absolute_difference_as_percent_of_the_mean_size": 3.0, "mean_absolute_difference_in_changes_between_members_as_percent_of_their_mean_size": null}}}, {"quantity": "the largest rise on the whole way from the reactants to the products, any desorption included, in eV", "methods_and_checks": [{"for": ["F"], "about": "Plane-wave PAW DFT on slabs in the DFT code, with no zero-point terms. A learned potential proposed the structures, r²SCAN+rVV10 converged them, and any other method is a single point on those. Where 17 saddles from the same search were set against experiments, mostly for small molecules on silicon and metals, r²SCAN+rVV10's energy from the gas was off by 0.38 eV on average (70% of their mean size), and too low in 16. Against seven measured activation energies of eliminations from silanes, halodisilanes and germanes in the gas, r²SCAN+rVV10 with zero-point terms was off by 0.18 eV on average (8%), and missed our mark on the changes between like reactions (0.28 eV off, or about 100% of their mean size). On those molecules ωB97M-V (7%) and CCSD(T) (5%) met our marks. The highest step of one atom's removal didn't predict the measured activation energies of eight whole etches of Si and SiO₂, and missed our mark. Three of those, all by halogens or their atoms, had a stage for which no path to a stable product was found, and the other five were off by 0.8 eV on average (about 80%). RPBE has no dispersion term, so can put a state that dispersion binds, as it does a large adsorbed molecule, far too high. The methods' agreement is therefore also counted without it."}, {"for": ["H"], "about": "Plane-wave PAW DFT on slabs in the DFT code, with no zero-point terms. A learned potential proposed the structures, r²SCAN+rVV10 converged them, and any other method is a single point on those. Where 17 saddles from the same search were set against experiments, mostly for small molecules on silicon and metals, r²SCAN+rVV10's energy from the gas was off by 0.38 eV on average (70% of their mean size), and too low in 16. Against seven measured activation energies of eliminations from silanes, halodisilanes and germanes in the gas, r²SCAN+rVV10 with zero-point terms was off by 0.18 eV on average (8%), and missed our mark on the changes between like reactions (0.28 eV off, or about 100% of their mean size). On those molecules ωB97M-V (7%) and CCSD(T) (5%) met our marks. The highest step of one atom's removal didn't predict the measured activation energies of eight whole etches of Si and SiO₂, and missed our mark. Three of those, all by halogens or their atoms, had a stage for which no path to a stable product was found, and the other five were off by 0.8 eV on average (about 80%). RPBE has no dispersion term, so can put a state that dispersion binds, as it does a large adsorbed molecule, far too high. The methods' agreement is therefore also counted without it. A value “on a cluster” is a hybrid's on the slab, corrected to the named method on a cluster that is cut from it, and so isn't independent of that hybrid's."}], "members": [{"member": "F", "note": "Its own record lists a doubt.", "r²SCAN+rVV10": 1.82, "HSE06-D3(BJ)": 1.98, "rev-vdW-DF2": 1.75, "RPBE": 1.78, "ωB97M-V": 2.07}, {"member": "H", "note": "Its own record lists a doubt.", "r²SCAN+rVV10": 1.84, "CCSD(T) on a cluster": 2.23, "HSE06-D3(BJ)": 1.97, "rev-vdW-DF2": 1.71, "RPBE": 1.81, "ωB97M-V": 2.08}], "agreement": {"margin": 0.03, "all methods but RPBE and CCSD(T) on a cluster": {"on_each_member's_sign": {"agree": 2, "disagree": 0}, "on_each_pair's_order": {"agree": 0, "disagree": 0, "too_close_to_tell": 1}}, "all methods": {"on_each_member's_sign": {"agree": 2, "disagree": 0}, "on_each_pair's_order": {"agree": 0, "disagree": 0, "too_close_to_tell": 1}}, "HSE06-D3(BJ) against r²SCAN+rVV10": {"on_each_member's_sign": {"agree": 2, "disagree": 0}, "on_each_pair's_order": {"agree": 0, "disagree": 0, "too_close_to_tell": 1}, "mean_difference": 0.145, "mean_absolute_difference_as_percent_of_the_mean_size": 7.9, "mean_absolute_difference_in_changes_between_members_as_percent_of_their_mean_size": null}, "rev-vdW-DF2 against r²SCAN+rVV10": {"on_each_member's_sign": {"agree": 2, "disagree": 0}, "on_each_pair's_order": {"agree": 0, "disagree": 0, "too_close_to_tell": 1}, "mean_difference": -0.1, "mean_absolute_difference_as_percent_of_the_mean_size": 5.5, "mean_absolute_difference_in_changes_between_members_as_percent_of_their_mean_size": null}, "ωB97M-V against r²SCAN+rVV10": {"on_each_member's_sign": {"agree": 2, "disagree": 0}, "on_each_pair's_order": {"agree": 0, "disagree": 0, "too_close_to_tell": 1}, "mean_difference": 0.245, "mean_absolute_difference_as_percent_of_the_mean_size": 13.4, "mean_absolute_difference_in_changes_between_members_as_percent_of_their_mean_size": null}, "RPBE against r²SCAN+rVV10": {"on_each_member's_sign": {"agree": 2, "disagree": 0}, "on_each_pair's_order": {"agree": 0, "disagree": 0, "too_close_to_tell": 1}, "mean_difference": -0.035, "mean_absolute_difference_as_percent_of_the_mean_size": 1.9, "mean_absolute_difference_in_changes_between_members_as_percent_of_their_mean_size": null}}}, {"quantity": "the saddle's energy from the gas, in eV", "methods_and_checks": [{"for": ["F"], "about": "Plane-wave PAW DFT on slabs in the DFT code, with no zero-point terms. A learned potential proposed the structures, r²SCAN+rVV10 converged them, and any other method is a single point on those. Where 17 saddles from the same search were set against experiments, mostly for small molecules on silicon and metals, r²SCAN+rVV10's energy from the gas was off by 0.38 eV on average (70% of their mean size), and too low in 16. Against seven measured activation energies of eliminations from silanes, halodisilanes and germanes in the gas, r²SCAN+rVV10 with zero-point terms was off by 0.18 eV on average (8%), and missed our mark on the changes between like reactions (0.28 eV off, or about 100% of their mean size). On those molecules ωB97M-V (7%) and CCSD(T) (5%) met our marks. The highest step of one atom's removal didn't predict the measured activation energies of eight whole etches of Si and SiO₂, and missed our mark. Three of those, all by halogens or their atoms, had a stage for which no path to a stable product was found, and the other five were off by 0.8 eV on average (about 80%). RPBE has no dispersion term, so can put a state that dispersion binds, as it does a large adsorbed molecule, far too high. The methods' agreement is therefore also counted without it."}, {"for": ["H"], "about": "Plane-wave PAW DFT on slabs in the DFT code, with no zero-point terms. A learned potential proposed the structures, r²SCAN+rVV10 converged them, and any other method is a single point on those. Where 17 saddles from the same search were set against experiments, mostly for small molecules on silicon and metals, r²SCAN+rVV10's energy from the gas was off by 0.38 eV on average (70% of their mean size), and too low in 16. Against seven measured activation energies of eliminations from silanes, halodisilanes and germanes in the gas, r²SCAN+rVV10 with zero-point terms was off by 0.18 eV on average (8%), and missed our mark on the changes between like reactions (0.28 eV off, or about 100% of their mean size). On those molecules ωB97M-V (7%) and CCSD(T) (5%) met our marks. The highest step of one atom's removal didn't predict the measured activation energies of eight whole etches of Si and SiO₂, and missed our mark. Three of those, all by halogens or their atoms, had a stage for which no path to a stable product was found, and the other five were off by 0.8 eV on average (about 80%). RPBE has no dispersion term, so can put a state that dispersion binds, as it does a large adsorbed molecule, far too high. The methods' agreement is therefore also counted without it. A value “on a cluster” is a hybrid's on the slab, corrected to the named method on a cluster that is cut from it, and so isn't independent of that hybrid's."}], "members": [{"member": "F", "note": "Its own record lists a doubt.", "r²SCAN+rVV10": 1.26, "HSE06-D3(BJ)": 1.49, "rev-vdW-DF2": 1.24, "RPBE": 1.59, "ωB97M-V": 1.52}, {"member": "H", "note": "Its own record lists a doubt.", "r²SCAN+rVV10": 1.61, "CCSD(T) on a cluster": 2.05, "HSE06-D3(BJ)": 1.78, "rev-vdW-DF2": 1.52, "RPBE": 1.81, "ωB97M-V": 1.87}], "agreement": {"margin": 0.03, "all methods but RPBE and CCSD(T) on a cluster": {"on_each_member's_sign": {"agree": 2, "disagree": 0}, "on_each_pair's_order": {"agree": 1, "disagree": 0}}, "all methods": {"on_each_member's_sign": {"agree": 2, "disagree": 0}, "on_each_pair's_order": {"agree": 1, "disagree": 0}}, "HSE06-D3(BJ) against r²SCAN+rVV10": {"on_each_member's_sign": {"agree": 2, "disagree": 0}, "on_each_pair's_order": {"agree": 1, "disagree": 0}, "mean_difference": 0.2, "mean_absolute_difference_as_percent_of_the_mean_size": 13.9, "mean_absolute_difference_in_changes_between_members_as_percent_of_their_mean_size": 17.1}, "rev-vdW-DF2 against r²SCAN+rVV10": {"on_each_member's_sign": {"agree": 2, "disagree": 0}, "on_each_pair's_order": {"agree": 1, "disagree": 0}, "mean_difference": -0.055, "mean_absolute_difference_as_percent_of_the_mean_size": 3.8, "mean_absolute_difference_in_changes_between_members_as_percent_of_their_mean_size": 20.0}, "ωB97M-V against r²SCAN+rVV10": {"on_each_member's_sign": {"agree": 2, "disagree": 0}, "on_each_pair's_order": {"agree": 1, "disagree": 0}, "mean_difference": 0.26, "mean_absolute_difference_as_percent_of_the_mean_size": 18.1, "mean_absolute_difference_in_changes_between_members_as_percent_of_their_mean_size": 0.0}, "RPBE against r²SCAN+rVV10": {"on_each_member's_sign": {"agree": 2, "disagree": 0}, "on_each_pair's_order": {"agree": 1, "disagree": 0}, "mean_difference": 0.265, "mean_absolute_difference_as_percent_of_the_mean_size": 18.5, "mean_absolute_difference_in_changes_between_members_as_percent_of_their_mean_size": 37.1}}}, {"quantity": "the adsorption energy, in eV", "methods_and_checks": [{"for": ["F"], "about": "Plane-wave PAW DFT on slabs in the DFT code, with no zero-point terms. A learned potential proposed the structures, r²SCAN+rVV10 converged them, and any other method is a single point on those. Where 17 saddles from the same search were set against experiments, mostly for small molecules on silicon and metals, r²SCAN+rVV10's energy from the gas was off by 0.38 eV on average (70% of their mean size), and too low in 16. Against seven measured activation energies of eliminations from silanes, halodisilanes and germanes in the gas, r²SCAN+rVV10 with zero-point terms was off by 0.18 eV on average (8%), and missed our mark on the changes between like reactions (0.28 eV off, or about 100% of their mean size). On those molecules ωB97M-V (7%) and CCSD(T) (5%) met our marks. The highest step of one atom's removal didn't predict the measured activation energies of eight whole etches of Si and SiO₂, and missed our mark. Three of those, all by halogens or their atoms, had a stage for which no path to a stable product was found, and the other five were off by 0.8 eV on average (about 80%). RPBE has no dispersion term, so can put a state that dispersion binds, as it does a large adsorbed molecule, far too high. The methods' agreement is therefore also counted without it."}, {"for": ["H"], "about": "Plane-wave PAW DFT on slabs in the DFT code, with no zero-point terms. A learned potential proposed the structures, r²SCAN+rVV10 converged them, and any other method is a single point on those. Where 17 saddles from the same search were set against experiments, mostly for small molecules on silicon and metals, r²SCAN+rVV10's energy from the gas was off by 0.38 eV on average (70% of their mean size), and too low in 16. Against seven measured activation energies of eliminations from silanes, halodisilanes and germanes in the gas, r²SCAN+rVV10 with zero-point terms was off by 0.18 eV on average (8%), and missed our mark on the changes between like reactions (0.28 eV off, or about 100% of their mean size). On those molecules ωB97M-V (7%) and CCSD(T) (5%) met our marks. The highest step of one atom's removal didn't predict the measured activation energies of eight whole etches of Si and SiO₂, and missed our mark. Three of those, all by halogens or their atoms, had a stage for which no path to a stable product was found, and the other five were off by 0.8 eV on average (about 80%). RPBE has no dispersion term, so can put a state that dispersion binds, as it does a large adsorbed molecule, far too high. The methods' agreement is therefore also counted without it. A value “on a cluster” is a hybrid's on the slab, corrected to the named method on a cluster that is cut from it, and so isn't independent of that hybrid's."}], "members": [{"member": "F", "note": "Its own record lists a doubt.", "r²SCAN+rVV10": -0.56, "HSE06-D3(BJ)": -0.49, "rev-vdW-DF2": -0.51, "RPBE": -0.19, "ωB97M-V": -0.55}, {"member": "H", "note": "Its own record lists a doubt.", "r²SCAN+rVV10": -0.23, "CCSD(T) on a cluster": -0.18, "HSE06-D3(BJ)": -0.19, "rev-vdW-DF2": -0.19, "RPBE": 0.04, "ωB97M-V": -0.21}], "agreement": {"margin": 0.03, "all methods but RPBE and CCSD(T) on a cluster": {"on_each_member's_sign": {"agree": 2, "disagree": 0}, "on_each_pair's_order": {"agree": 1, "disagree": 0}}, "all methods": {"on_each_member's_sign": {"agree": 1, "disagree": 1}, "on_each_pair's_order": {"agree": 1, "disagree": 0}}, "HSE06-D3(BJ) against r²SCAN+rVV10": {"on_each_member's_sign": {"agree": 2, "disagree": 0}, "on_each_pair's_order": {"agree": 1, "disagree": 0}, "mean_difference": 0.055, "mean_absolute_difference_as_percent_of_the_mean_size": 13.9, "mean_absolute_difference_in_changes_between_members_as_percent_of_their_mean_size": 9.1}, "rev-vdW-DF2 against r²SCAN+rVV10": {"on_each_member's_sign": {"agree": 2, "disagree": 0}, "on_each_pair's_order": {"agree": 1, "disagree": 0}, "mean_difference": 0.045, "mean_absolute_difference_as_percent_of_the_mean_size": 11.4, "mean_absolute_difference_in_changes_between_members_as_percent_of_their_mean_size": 3.0}, "ωB97M-V against r²SCAN+rVV10": {"on_each_member's_sign": {"agree": 2, "disagree": 0}, "on_each_pair's_order": {"agree": 1, "disagree": 0}, "mean_difference": 0.015, "mean_absolute_difference_as_percent_of_the_mean_size": 3.8, "mean_absolute_difference_in_changes_between_members_as_percent_of_their_mean_size": 3.0}, "RPBE against r²SCAN+rVV10": {"on_each_member's_sign": {"agree": 1, "disagree": 1}, "on_each_pair's_order": {"agree": 1, "disagree": 0}, "mean_difference": 0.32, "mean_absolute_difference_as_percent_of_the_mean_size": 81.0, "mean_absolute_difference_in_changes_between_members_as_percent_of_their_mean_size": 30.3}}}, {"quantity": "the reaction energy, in eV", "methods_and_checks": [{"for": ["F"], "about": "Plane-wave PAW DFT on slabs in the DFT code, with no zero-point terms. A learned potential proposed the structures, r²SCAN+rVV10 converged them, and any other method is a single point on those. Where 17 saddles from the same search were set against experiments, mostly for small molecules on silicon and metals, r²SCAN+rVV10's energy from the gas was off by 0.38 eV on average (70% of their mean size), and too low in 16. Against seven measured activation energies of eliminations from silanes, halodisilanes and germanes in the gas, r²SCAN+rVV10 with zero-point terms was off by 0.18 eV on average (8%), and missed our mark on the changes between like reactions (0.28 eV off, or about 100% of their mean size). On those molecules ωB97M-V (7%) and CCSD(T) (5%) met our marks. The highest step of one atom's removal didn't predict the measured activation energies of eight whole etches of Si and SiO₂, and missed our mark. Three of those, all by halogens or their atoms, had a stage for which no path to a stable product was found, and the other five were off by 0.8 eV on average (about 80%). RPBE has no dispersion term, so can put a state that dispersion binds, as it does a large adsorbed molecule, far too high. The methods' agreement is therefore also counted without it."}, {"for": ["H"], "about": "Plane-wave PAW DFT on slabs in the DFT code, with no zero-point terms. A learned potential proposed the structures, r²SCAN+rVV10 converged them, and any other method is a single point on those. Where 17 saddles from the same search were set against experiments, mostly for small molecules on silicon and metals, r²SCAN+rVV10's energy from the gas was off by 0.38 eV on average (70% of their mean size), and too low in 16. Against seven measured activation energies of eliminations from silanes, halodisilanes and germanes in the gas, r²SCAN+rVV10 with zero-point terms was off by 0.18 eV on average (8%), and missed our mark on the changes between like reactions (0.28 eV off, or about 100% of their mean size). On those molecules ωB97M-V (7%) and CCSD(T) (5%) met our marks. The highest step of one atom's removal didn't predict the measured activation energies of eight whole etches of Si and SiO₂, and missed our mark. Three of those, all by halogens or their atoms, had a stage for which no path to a stable product was found, and the other five were off by 0.8 eV on average (about 80%). RPBE has no dispersion term, so can put a state that dispersion binds, as it does a large adsorbed molecule, far too high. The methods' agreement is therefore also counted without it. A value “on a cluster” is a hybrid's on the slab, corrected to the named method on a cluster that is cut from it, and so isn't independent of that hybrid's."}], "members": [{"member": "F", "note": "Its own record lists a doubt.", "r²SCAN+rVV10": -0.15, "HSE06-D3(BJ)": 0.08, "rev-vdW-DF2": -0.06, "RPBE": 0.29, "ωB97M-V": -0.12}, {"member": "H", "note": "Its own record lists a doubt. It's to the lowest product found. The path's own is +0.26 eV in r²SCAN+rVV10. ", "r²SCAN+rVV10": 0.06, "CCSD(T) on a cluster": 0.24, "HSE06-D3(BJ)": 0.26, "rev-vdW-DF2": 0.1, "RPBE": 0.43, "ωB97M-V": 0.08}], "agreement": {"margin": 0.03, "all methods but RPBE and CCSD(T) on a cluster": {"on_each_member's_sign": {"agree": 1, "disagree": 1}, "on_each_pair's_order": {"agree": 1, "disagree": 0}}, "all methods": {"on_each_member's_sign": {"agree": 1, "disagree": 1}, "on_each_pair's_order": {"agree": 1, "disagree": 0}}, "HSE06-D3(BJ) against r²SCAN+rVV10": {"on_each_member's_sign": {"agree": 1, "disagree": 1}, "on_each_pair's_order": {"agree": 1, "disagree": 0}, "mean_difference": 0.215, "mean_absolute_difference_as_percent_of_the_mean_size": 204.8, "mean_absolute_difference_in_changes_between_members_as_percent_of_their_mean_size": 14.3}, "rev-vdW-DF2 against r²SCAN+rVV10": {"on_each_member's_sign": {"agree": 2, "disagree": 0}, "on_each_pair's_order": {"agree": 1, "disagree": 0}, "mean_difference": 0.065, "mean_absolute_difference_as_percent_of_the_mean_size": 61.9, "mean_absolute_difference_in_changes_between_members_as_percent_of_their_mean_size": 23.8}, "ωB97M-V against r²SCAN+rVV10": {"on_each_member's_sign": {"agree": 2, "disagree": 0}, "on_each_pair's_order": {"agree": 1, "disagree": 0}, "mean_difference": 0.025, "mean_absolute_difference_as_percent_of_the_mean_size": 23.8, "mean_absolute_difference_in_changes_between_members_as_percent_of_their_mean_size": 4.8}, "RPBE against r²SCAN+rVV10": {"on_each_member's_sign": {"agree": 1, "disagree": 1}, "on_each_pair's_order": {"agree": 1, "disagree": 0}, "mean_difference": 0.405, "mean_absolute_difference_as_percent_of_the_mean_size": 385.7, "mean_absolute_difference_in_changes_between_members_as_percent_of_their_mean_size": 33.3}}}]}